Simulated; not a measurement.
{"formula": "La(CN2)Cl", "space_group": "P2_1/m", "property": "point defect", "of": {"defect": "N on Cl's site"}, "method": {"name": "r²SCAN supercell at one k-point, searched from several starting structures in PBEsol, corrected for its size, and set against HSE06's band edges", "program": "VASP 6.6.1, with our DFT code for the band edges and the permittivity, and pydefect 0.10.1 for the correction"}, "notes": ["Charges from +4 to −2 were calculated, in a supercell of 60 atoms whose images lie 9.7 Å apart. There, at one mean-value k-point, away from Γ, VASP relaxed 24 defect structures with PBEsol, and then, with r²SCAN, the best at each charge that the defect held. A relaxation stops, often at its first step in the second functional, once it is predicted to gain under 4 meV more in the first or 8 meV in the second, and that gain is counted. One that runs out of steps may have up to 50 meV left. The size correction (after Kumagai and Oba) uses a static permittivity of 11.7 to 17.7 by axis.", "The remaining notes are on the crystal's structure and ground state.", "The gap in r²SCAN is typically 20 to 30% too narrow, by our tests."], "caution": "Some of these results are doubtful; see the notes after them.", "values": {"stable_charges": null, "transition_levels": null, "formation_energy_with_fermi_level_at_valence_band_top_eV": null, "formation_energy_with_fermi_level_in_mid_gap_eV": null}, "structure": {"cell": {"a": 5.338, "b": 4.035, "c": 7.589, "beta": 100.43}, "sites": [["La", "2e", 0.1781, 0.25, 0.236], ["C", "2e", 0.3466, 0.25, 0.8588], ["N", "2e", 0.1225, 0.25, 0.881], ["N", "2e", 0.5676, 0.25, 0.841], ["Cl", "2e", 0.7445, 0.25, 0.4567]], "relaxed_in": "r²SCAN", "starting_structure": "a measured one from the Crystallography Open Database"}, "ground_state": {"method": "r²SCAN", "program": "our DFT code", "energy_above_hull_meV_per_atom": 0, "magnetic_order": "none"}, "notes_on_the_results": {"notes": ["The band edges are HSE06's, by our DFT code, 4.7 eV apart. Aligned by the mean electrostatic potential, HSE06's valence-band top lies 0.47 eV below r²SCAN's, and its conduction-band bottom 0.47 eV above r²SCAN's, whose gap is 3.72 eV with the supercell's settings. Unless it is said below, a deep level stays put while those edges move, so its depth changes by that edge's shift.", "The defect's levels aren't settled, since at a charge of +2 a run didn't finish or didn't settle.", "The study goes on without counting those runs of the defect, so none of the numbers below is settled. As the Fermi level rises through the gap, the defect's charge goes from +3 to +2, then +1, then 0, then −2. (+3/+2) lies 0.43 eV above the valence-band top and 4.23 eV below the conduction-band bottom. (+2/+1) lies 0.72 eV above the valence-band top and 3.94 eV below the conduction-band bottom. (+1/0) lies 1.79 eV above the valence-band top and 2.87 eV below the conduction-band bottom. (0/−2) lies 2.32 eV above the valence-band top and 2.34 eV below the conduction-band bottom. It takes more than one electron at once, but there the charge −1 lies 0.02 eV higher, so near that a negative U isn't shown.", "At a charge of −2, it has 3 La at 2.26 to 2.43 Å, 4 N at 2.89 to 3.44 Å and 4 Cl at 3.32 to 3.53 Å, where Cl had 4 La at 3.05 to 3.18 Å, 2 C at 3.10 Å, 6 N at 3.22 to 3.48 Å and 4 Cl at 3.36 to 3.45 Å (of which 1 La is now 3.45 Å away, 2 C are now 3.39 Å away and 2 N are now 3.80 to 3.83 Å away), and lies 0.4 Å off the site, and one La atom has moved 0.9 Å towards the defect's site. At a charge of 0, it has 2 N at 1.44 to 3.07 Å, 3 La at 2.40 to 3.22 Å and 2 Cl at 3.08 to 3.11 Å, where Cl had 4 La at 3.05 to 3.18 Å, 2 C at 3.10 Å, 6 N at 3.22 to 3.48 Å and 4 Cl at 3.36 to 3.45 Å (of which 1 La is now 4.50 Å away, 2 C are now 3.97 Å away, 4 N are now 3.74 to 4.57 Å away and 2 Cl are now 3.78 Å away), and lies 1.3 Å off the site. At a charge of +1, with one unpaired electron and 75% of the atoms' spin on one N, it has 2 N at 1.37 to 2.83 Å, 2 La at 2.48 Å and 2 Cl at 3.04 Å, where Cl had 4 La at 3.05 to 3.18 Å, 2 C at 3.10 Å, 6 N at 3.22 to 3.48 Å and 4 Cl at 3.36 to 3.45 Å (of which 2 La are now 3.69 to 4.55 Å away, 2 C are now 4.14 Å away, 4 N are now 3.92 to 4.73 Å away and 2 Cl are now 3.78 Å away), and lies 1.5 Å off the site. At a charge of +2, it has 2 N at 1.45 to 1.50 Å, 2 La at 2.42 Å and 4 Cl at 3.46 to 3.59 Å, where Cl had 4 La at 3.05 to 3.18 Å, 2 C at 3.10 Å, 6 N at 3.22 to 3.48 Å and 4 Cl at 3.36 to 3.45 Å (of which 2 La are now 4.76 Å away, 2 C are now 4.85 Å away and 4 N are now 4.76 to 5.28 Å away), and lies 2.2 Å off the site. At a charge of +3, with one unpaired electron and 46% of the atoms' spin on two N, it has 2 N at 1.38 to 1.41 Å, 2 La at 2.52 Å and 2 Cl at 3.50 to 3.62 Å, where Cl had 4 La at 3.05 to 3.18 Å, 2 C at 3.10 Å, 6 N at 3.22 to 3.48 Å and 4 Cl at 3.36 to 3.45 Å (of which 2 La are now 4.91 to 4.95 Å away, 2 C are now 5.06 Å away, 4 N are now 4.96 to 5.48 Å away and 2 Cl are now 3.58 to 3.68 Å away), and lies 2.4 Å off the site.", "Formation energy, not settled: 3.76 eV with the Fermi level in mid-gap (0.84 eV at the valence-band top and −0.90 eV at the conduction-band bottom), with chemical potentials, counted from the elements at 0 K, of −0.72 eV for N and −2.79 eV for Cl, in equilibrium with elemental C, solid La₂NCl₃ from the Materials Project and solid La₂(CN₂)NCl from the Materials Project. By these energies the crystal can't form from Cl₂ and N₂ at 1000 K and 1 bar (−1.20 eV for Cl and −1.03 eV for N), so the growth that needs the least of those gases is taken, whether or not it is the best. Where the energy is below zero, the defect would form until it had moved the Fermi level.", "At a charge of −1 the defect can capture a hole from the valence-band top, which frees 2.34 eV. Its luminescence isn't settled, since its levels aren't, so these numbers are only for information. The atoms then move, by 10.8 amu^½ Å in mass-weighted distance, and give 2.34 eV to phonons, so the emission peaks at 0.00 eV. Of that relaxation, 0.24 eV is the correction for the cell's size, mostly for the ions' polarisation beyond it. The motion and its forces are only those within the cell. By the forces that set off that motion, the phonons' mean energy is 13 meV, and so the Huang–Rhys factor is 178. That makes the band 0.41 eV wide at half its height in the cold, and 0.83 eV at 300 K. The two states' parabolas cross 0.00 eV up, which is the classical barrier to capture without light. Any error in HSE06's gap passes into these energies. This capture is at the level (0/−1), 2.34 eV above the valence-band top and 2.32 eV below the conduction-band bottom. That isn't among the levels above, since the state at a charge of −1 misses being stable by 0.02 eV where it comes nearest. In that state, with one unpaired electron and 88% of the atoms' spin on one N, it has 3 La at 2.51 to 2.68 Å, 4 N at 2.96 to 3.63 Å and 2 Cl at 3.10 to 3.14 Å, where Cl had 4 La at 3.05 to 3.18 Å, 2 C at 3.10 Å, 6 N at 3.22 to 3.48 Å and 4 Cl at 3.36 to 3.45 Å (of which 1 La is now 3.90 Å away, 2 C are now 3.40 to 3.43 Å away, 2 N are now 3.66 to 3.69 Å away and 2 Cl are now 3.70 Å away), and lies 0.6 Å off the site.", "At a charge of +2 at least one starting structure didn't settle, or rearranged the whole cell, and is left out. Much of the conduction-band bottom lies on La, whose 4f levels r²SCAN misplaces, so the defect's levels are less sure than usual.", "At a charge of +2 and +3 it has moved so far that it is really an interstitial beside a vacancy. Only the nearest neighbours are listed, so longer bonds may be left out."], "on_the_method": {"known_error": "This sort of defect wasn't checked systematically, but donors' levels deeper than 0.1 eV were 0.4 eV from measured ones on average, and anion vacancies' 0.6 eV; formation energies were 0.5 eV off for Schottky and Frenkel pairs, nearly all in halides, and a like calculation of neutral oxygen vacancies was 0.8 eV off."}}, "run_times": {"this_property": ["Our DFT code, r²SCAN single point (10 atoms, 60 k-points): 7 s on 4 vCPUs (Intel Xeon 6975P-C).", "Our DFT code, HSE06 single point with band energies (10 atoms, 36 k-points, bands at 3 k-points): 48 s on 16 vCPUs (Intel Xeon).", "Our DFT code, r²SCAN single point with band energies (10 atoms, 120 k-points, bands at 4 k-points): 4 s on 4 vCPUs (AMD EPYC).", "Our DFT code, r²SCAN DFPT Γ-point phonons, permittivity and Born charges with their ground state (10 atoms, 60 k-points, further k-points of its own for the field's response): 21 s on 16 vCPUs (AMD EPYC).", "pydefect, finite-size charge corrections, 29 runs: 1 to 4 s each on 4 vCPUs, summing to 84 s.", "Its runs, timed or not, include those on the perfect crystal, and any on an element, but not those behind its hull of competing phases."]}}